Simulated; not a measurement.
{"formula": "AgCoF6", "space_group": "P-1", "property": "phonon spectrum", "method": {"name": "harmonic phonons by finite displacements in r²SCAN+U+rVV10", "program": "The DFT code for the forces and phonopy 4.13 for the interpolation, with our own scripts for the force constants and sums", "known_error": "In our tests of r²SCAN on magnetic insulators, mostly with a U, the highest optical frequency at Γ, without any longitudinal shift, was typically 1% from the measured one and at worst 35% (17 crystals), and the entropy, which lacks the spins' part, up to 22% too low (4)."}, "notes": ["The force constants are from frozen waves at 8 distinct wavevectors, on a superlattice that is at least 9 Å across.", "The LO–TO splitting is from Born charges and ε∞ found by perturbation theory with PBEsol+U, on the crystal as relaxed in PBEsol+U, with a U of 3.32 eV on Co, so the longitudinal modes and the highest frequency are less sure than the rest.", "The optical frequencies at Γ are without the shift of the longitudinal modes.", "The sums over the modes are given whether or not the crystal survives to each temperature, and leave out anharmonicity, thermal expansion and the spins' part.", "An instability between the calculated wavevectors could be missed, as could a weak one to a uniform strain.", "The Debye temperature is that of a Debye spectrum with the same mean frequency, and can lie far from the usual one, which rests on the sound waves.", "The dispersion's lines are in the reciprocal axes of the conventional cell, and run from Γ up to the wave that doubles the primitive cell. A point with * is interpolated, which is least sure for the lowest branches, and can make a real mode imaginary. At ζ = 0 the longitudinal modes have their shift for that direction. On a superlattice under 10 Å across, a low mode with * can be off by half or more, as one was in our test of HfVGe. Here the interpolation may well make the lowest modes too soft.", "Wavevectors q are in the reciprocal axes of the conventional cell.", "The remaining notes are on the crystal's structure and ground state.", "In our tests on five chlorides and bromides, the gap in r²SCAN with a U was up to 1.5 eV too narrow. We have tested no fluoride, whose gap may be several eV too narrow.", "r²SCAN+U+rVV10 can choose the wrong magnetic order, or give one to a crystal that really has none."], "caution": "Some of these results are doubtful; see the notes after them.", "values": {"has_imaginary_modes": false, "highest_frequency_cm-1": 700, "optical_frequencies_at_gamma_cm-1": [114, 116, 147, 166, 181, 199, 204, 217, 222, 234, 244, 255, 303, 347, 362, 438, 474, 550, 560, 567, 651], "highest_longitudinal_frequency_at_gamma_cm-1": 699, "frequencies_at_zone_boundary_cm-1": {"q = (0, 1/2, 0)": [38, 44, 102, 102, 109, 129, 170, 173, 179, 214, 229, 230, 238, 240, 245, 307, 345, 369, 438, 489, 552, 563, 572, 682], "q = (1/2, 1/2, 0)": [59, 77, 96, 120, 121, 135, 140, 144, 190, 200, 221, 228, 233, 246, 301, 315, 335, 336, 443, 497, 520, 554, 614, 686], "q = (0, 1/2, 1/2)": [71, 90, 108, 109, 129, 131, 145, 168, 176, 202, 209, 220, 232, 267, 301, 305, 329, 346, 448, 495, 525, 559, 607, 672], "q = (0, 0, 1/2)": [77, 79, 96, 107, 125, 131, 155, 171, 186, 193, 211, 223, 230, 260, 309, 312, 326, 338, 448, 490, 531, 555, 609, 679], "q = (1/2, 0, 1/2)": [80, 86, 90, 94, 129, 135, 150, 170, 175, 197, 212, 214, 241, 258, 267, 291, 354, 367, 452, 483, 555, 564, 564, 666], "q = (1/2, 1/2, 1/2)": [81, 85, 86, 88, 130, 135, 158, 168, 176, 197, 214, 215, 241, 247, 261, 302, 353, 368, 451, 482, 554, 565, 572, 665], "q = (1/2, 0, 0)": [89, 91, 93, 106, 120, 136, 149, 164, 181, 196, 218, 227, 246, 250, 305, 329, 334, 342, 442, 493, 533, 555, 605, 655]}, "dispersion_cm-1": {"(ζ, 0, 0)": {"ζ = 0": [0, 0, 0, 114, 118, 147, 167, 181, 201, 204, 220, 224, 244, 255, 265, 303, 349, 367, 438, 474, 552, 567, 582, 655], "ζ = 1/8*": [28, 29, 35, 116, 119, 150, 163, 178, 193, 208, 217, 223, 243, 253, 277, 304, 346, 365, 439, 477, 552, 560, 589, 655], "ζ = 1/4*": [54, 56, 65, 118, 119, 149, 159, 167, 190, 201, 219, 223, 240, 255, 293, 310, 340, 359, 440, 483, 546, 555, 597, 655], "ζ = 3/8*": [76, 78, 87, 113, 121, 140, 153, 163, 184, 197, 218, 225, 242, 254, 302, 322, 334, 350, 442, 490, 537, 555, 603, 655], "ζ = 1/2": [89, 91, 93, 106, 120, 136, 149, 164, 181, 196, 218, 227, 246, 250, 305, 329, 334, 342, 442, 493, 533, 555, 605, 655]}, "(0, ζ, 0)": {"ζ = 0": [0, 0, 0, 114, 118, 147, 167, 186, 202, 204, 217, 225, 240, 244, 255, 303, 347, 365, 438, 474, 551, 561, 567, 700], "ζ = 1/8*": [12, 19, 40, 112, 117, 148, 161, 182, 201, 207, 218, 225, 237, 245, 255, 303, 347, 365, 438, 476, 551, 561, 567, 699], "ζ = 1/4*": [24, 33, 75, 109, 115, 141, 158, 175, 198, 208, 220, 228, 236, 244, 252, 305, 346, 366, 438, 480, 551, 562, 568, 695], "ζ = 3/8*": [34, 41, 95, 106, 113, 129, 166, 171, 187, 212, 224, 232, 237, 240, 248, 306, 345, 368, 438, 486, 552, 562, 570, 687], "ζ = 1/2": [38, 44, 102, 102, 109, 129, 170, 173, 179, 214, 229, 230, 238, 240, 245, 307, 345, 369, 438, 489, 552, 563, 572, 682]}, "(0, 0, ζ)": {"ζ = 0": [0, 0, 0, 114, 121, 147, 166, 181, 201, 204, 222, 230, 244, 245, 255, 303, 349, 362, 438, 474, 557, 567, 581, 664], "ζ = 1/8*": [22, 28, 40, 115, 122, 139, 171, 177, 194, 208, 220, 228, 241, 248, 262, 305, 346, 359, 440, 476, 556, 558, 589, 666], "ζ = 1/4*": [43, 53, 75, 116, 124, 127, 167, 177, 186, 208, 213, 226, 236, 254, 276, 311, 338, 353, 443, 481, 546, 556, 599, 671], "ζ = 3/8*": [62, 74, 96, 113, 117, 131, 157, 175, 185, 199, 211, 224, 232, 259, 293, 320, 326, 344, 447, 487, 535, 556, 607, 676], "ζ = 1/2": [77, 79, 96, 107, 125, 131, 155, 171, 186, 193, 211, 223, 230, 260, 309, 312, 326, 338, 448, 490, 531, 555, 609, 679]}}, "density_of_states": {"bin_width_cm-1": 40, "percent_of_modes": [1, 6, 11, 11, 10, 14, 7, 5, 7, 2, 0, 4, 4, 7, 4, 1, 3, 1]}, "mean_frequency_cm-1": 283, "mean_frequency_by_element_cm-1": {"Ag": 201, "Co": 262, "F": 301}, "debye_temperature_of_the_mean_frequency_K": 544, "widest_gap_cm-1": 66, "branch_groups": [{"branches": 18, "range_cm-1": [0, 372], "kinetic_energy_percent": {"F": 71, "Co": 14, "Ag": 14}}, {"branches": 1, "range_cm-1": [438, 456], "kinetic_energy_percent": {"F": 99}}, {"branches": 1, "range_cm-1": [474, 497], "kinetic_energy_percent": {"F": 98}}, {"branches": 3, "range_cm-1": [520, 614], "kinetic_energy_percent": {"F": 85, "Ag": 15}}, {"branches": 1, "range_cm-1": [651, 700], "kinetic_energy_percent": {"F": 62, "Co": 37}}], "zero_point_energy_meV_per_atom": 52.7, "vibrational_free_energy_meV_per_atom": {"50 K": 52, "100 K": 50, "200 K": 37, "298 K": 16, "600 K": -88, "1000 K": -284}, "vibrational_entropy_J_per_K_mol_atoms": {"50 K": 2.1, "100 K": 7.2, "200 K": 17.0, "298 K": 24.7, "600 K": 40.5, "1000 K": 52.8}, "isochoric_heat_capacity_J_per_K_mol_atoms": {"50 K": 4.4, "100 K": 10.6, "200 K": 17.6, "298 K": 20.8, "600 K": 23.7, "1000 K": 24.5}, "isochoric_specific_heat_at_298_K_J_per_g_K": 0.592, "mean_on_site_force_constant_N_per_m": {"Ag": 437, "Co": 351, "F": 134}, "rms_displacement_along_one_axis_at_298_K_Å": null, "rms_displacement_along_one_axis_at_0_K_Å": null, "rms_displacement_by_axis_at_298_K_Å": null}, "structure": {"cell": {"a": 4.846, "b": 4.898, "c": 5.343, "alpha": 64.71, "beta": 89.09, "gamma": 63.6}, "sites": [["Ag", "1a", 0, 0, 0], ["Co", "1f", 0.5, 0, 0.5], ["F", "2i", 0.1056, 0.1456, 0.2536], ["F", "2i", 0.2424, 0.1749, 0.7477], ["F", "2i", 0.456, 0.4161, 0.2861]], "relaxed_in": "r²SCAN+U+rVV10 (U = 2.3 eV on Co)", "starting_structure": "a calculated one, made by putting other elements into a structure from the Materials Project or the Crystallography Open Database and relaxing it with the learned potential PET-OMat"}, "ground_state": {"method": "r²SCAN+U+rVV10", "program": "dft", "energy_above_hull_meV_per_atom": 14, "magnetic_order": "antiferromagnetic"}, "notes_on_the_results": {"notes": ["No mode is imaginary at the wavevectors that were calculated. Between them the interpolation dips to 9i cm⁻¹ in a few modes, which is probably its own error.", "The zone's boundary is listed only where a wave doubles the cell. The softest mode there has 44% of its kinetic energy on Ag, 34% on F and 22% on Co.", "The displacements are unsettled and may be far off, and the sums at 50 to 200 K are less sure than the rest, since they rest on the longest waves, which the interpolation makes too soft.", "The forces are those of its calculated antiferromagnetic order at 0 K."]}, "run_times": {"this_property": ["r²SCAN+U+rVV10 single point, 124 runs (spin-polarised): from 27 s (16 atoms, 320 k-points) to 2.4 min (32 atoms, 160 k-points) on 16 vCPUs, summing to 2.5 h.", "PBEsol+U single point, 4 runs (16 atoms, spin-polarised): from 10 s (24 k-points, light settings) to 16 s (60 k-points) on 4 vCPUs (AMD EPYC), summing to 52 s.", "PBEsol+U single point (16 atoms, 192 k-points, spin-polarised): 22 s on 16 vCPUs (AMD EPYC).", "PBEsol+U search for the lowest filling of the orbitals, 2 runs (16 atoms, spin-polarised, light settings): 8 s (18 k-points) and 10 s (12 k-points) on 4 vCPUs (AMD EPYC).", "PBEsol+U relaxation, 3 runs (16 atoms, spin-polarised): from 13 s (90 k-points, 2 steps) to 33 s (96 k-points, 9 steps) on 16 vCPUs, summing to 73 s.", "PBEsol+U single point with band energies, 3 runs (16 atoms, 196 k-points, spin-polarised): from 20 s (bands at 30 k-points) to 37 s (bands at 306 k-points) on 16 vCPUs (AMD EPYC), summing to 80 s.", "PBEsol+U DFPT permittivity and Born charges with their ground state (16 atoms, 196 k-points, further k-points of its own for the field's response, spin-polarised): 3.6 min on 16 vCPUs (AMD EPYC).", "phonopy, phonon spectrum and thermal properties from given force constants (8 atoms): 4 s on 4 vCPUs (AMD EPYC).", "phonopy, phonon density of states from given force constants (8 atoms): 3 s on 4 vCPUs (AMD EPYC).", "phonopy, phonon dispersion from given force constants (8 atoms): 3 s on 4 vCPUs (AMD EPYC).", "Together these used 42 vCPU-hours."]}}